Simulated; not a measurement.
{"formula": "Ba5(AsO4)3Cl", "space_group": "P6_3/m", "property": "effective masses", "method": {"name": "r²SCAN without spin–orbit coupling or phonons, as the bare bands' conductivity masses, averaged over each edge's carriers at 300 K", "program": "The DFT code and BoltzTraP2 26.3.1", "known_error": "We have no test on bands as narrow as its holes', whose masses depend strongly on the functional, and whose real carriers often hop as small polarons, while in our tests the electrons' masses of 12 semiconductors were 8% off HSE06's."}, "notes": ["A carrier's mass is the harmonic mean over directions.", "The distance to the next band is the least at one k-point, among the states within 0.1 eV of the edge.", "The remaining notes are on the crystal's structure and ground state.", "The gap in r²SCAN is typically 20 to 30% too narrow, by our tests."], "structure": {"cell": {"a": 10.588, "c": 7.754}, "sites": [["Ba", "4f", "1/3", "2/3", 0.0017], ["Ba", "6h", 0.0113, 0.2567, 0.25], ["As", "6h", 0.407, 0.3716, 0.25], ["O", "6h", 0.148, 0.6666, 0.25], ["O", "6h", 0.53, 0.1222, 0.25], ["O", "12i", 0.0937, 0.3564, 0.5739], ["Cl", "2b", 0, 0, 0]], "relaxed_in": "r²SCAN", "starting_structure": "a measured one from the Crystallography Open Database"}, "values": {"electron_mass_mₑ": 0.47, "electron_masses_by_direction_mₑ": {"in the ab plane": 0.45, "along c": 0.51}, "electron_density_of_states_mass_mₑ": 0.46, "effective_density_of_conduction_states_at_300_K_per_cm3": 7.8e+18, "conduction_bottom_at": "Γ", "distance_to_the_next_conduction_band_eV": 1.0, "hole_mass_mₑ": 10, "hole_masses_by_direction_mₑ": {"in the ab plane": 35, "along c": 4.2}, "hole_density_of_states_mass_mₑ": 11, "effective_density_of_valence_states_at_300_K_per_cm3": 9.8e+20, "valence_top_at": "M", "distance_to_the_next_valence_band_eV": 0.0}, "ground_state": {"method": "r²SCAN", "program": "dft", "energy_above_hull_meV_per_atom": 0, "magnetic_order": "none"}, "notes_on_the_results": {"notes": ["The valence band comes within 0.02 eV of its top at Γ too."]}, "run_times": {"this_property": ["r²SCAN single point with band energies, 5 runs (42 atoms, 3×3×3 k-mesh): from 16 s (bands at 16 k-points) to 2.1 min (bands at 320 k-points) on 16 vCPUs (AMD EPYC), summing to 5.2 min.", "BoltzTraP2, band interpolation and Boltzmann transport (42 atoms, 19 bands, 101 irreducible k-points): 6 s on 4 vCPUs (Intel Xeon).", "Together these used 84 vCPU-minutes."]}}